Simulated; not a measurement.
{"material": "amorphous SiO₂/largely crystalline HfO₂ with an oxide layer of Cs, at 3.6×10¹⁴ cations/cm²", "family": "thinner and thicker dipole layers between amorphous silica and largely crystalline hafnia", "design": {"dopant": "Cs", "codopant": null, "share": 50, "cations": 4}, "added_cations_1e14_per_cm2": {"Cs": 3.63}, "method": "Learned potentials made this structure. NEP89 quenched the two films, and PET-MAD relaxed them, and then, with every mass set to 25 u, melted the middle of the stack at 5000 K, held it at 3200 K for 4.5 ps, cooled it to 1400 K in 9 ps and then to 100 K, and relaxed it. r²SCAN at 500 eV (PAW, Γ point, dipole correction) then relaxed it for up to 12 steps, towards 0.12 eV/Å. Atoms tagged 0 stayed where the potentials put them, and those tagged 2 moved as one body. The undoped stacks' and crystalline oxides' values were calculated beforehand in the DFT code, with the same PAW files. A threshold shift is the vacuum step of a blank, which is the same stack with a layer of HfO₂, less this stack's. The blank's layer has as many cations as this one. What HSE06 adds to the blank is taken from a blank with eight. No cell was tested for whether bonds still join the silica to the hafnia.", "check_against_measurements": "At this dose the method failed its check. With La, Al and Y, mean shifts from the blank were 0.165 V off, where predicting no shift gives 0.166, though the three came out in the measured order. From the stack with no layer, which wasn't the check's zero, they were 0.05 V off. The measured values were interpolated or scaled from other doses, and the other elements and quantities are unchecked at this one. No measured shift was compared for Cs.", "limits": "There is no silicon channel, gate metal or fixed charge, and the layer was put at the interface by hand. The potentials have no explicit long-range electrostatics. PET-MAD's energies favour large dipoles more than r²SCAN's do, so it probably exaggerates differences between layers. The slab's free faces can set its gap. The melt's height is fixed by an assumed volume for each oxide, which the added thickness mostly repeats.", "note": "This is one small glass. Its step scatters from glass to glass by 0.6 to 1.2 V, depending on the layer, so only the mean of many is a prediction. A state's shares are as the DFT code divides it among the atoms, and another division would give other shares.", "zero_of_the_shifts": "The blank only adds HfO₂ to HfO₂, which should shift nothing, yet its vacuum step lies 0.21 ± 0.05 V from that of the stack with no layer, for an unknown cause. So the zero of these shifts is unsure by about that much, and those from the blank were mostly more negative than the measured ones.", "threshold_shift_of_all_cells_V": {"mean": -1.535, "standard_error": 0.116, "cells": 126, "mean_from_the_stack_with_no_layer": -1.317}, "r2SCAN": {"vacuum_step_hafnia_less_silica_eV": -0.454, "slab_gap_eV": 3.642, "highest_filled_state_shares": {"Si": 0.0, "O": 0.95, "Hf": 0.05, "Cs": 0.0}, "lowest_empty_state_shares": {"Si": 0.01, "O": 0.42, "Hf": 0.53, "Cs": 0.04}, "threshold_shift_V": -1.762, "largest_force_left_eV_per_angstrom": 0.076, "dopants": {"Cs": {"effective_coordination_number": 8.33, "oxygen_bond_angstrom": 3.205, "share_of_its_oxygens_on_Si": 0.65, "share_of_its_oxygens_on_Hf": 0.48}}, "Si_O_Si_bridges": 45, "oxygens_on_one_Si": 6, "O_O_bonds": 0}, "structure_from_the_learned_potentials": {"cell_angstrom": [10.5, 10.5, 29.0], "elements": "Si O Si Si Si O O Si O O Si O O O O O Si O Si O O O O Si O Si Si O O O O Si O O O Si Si Si O O O Si Si Si Si O Si O O O O O O Si O O Si O O O O O O O O O Si O O Si O O Hf Hf O O O O Hf O Hf O O O O O O O Hf O O O O Hf Hf O O O Hf Hf O O Hf Hf O O O Hf O O O O O O O Hf Hf O Hf O O O O O O O O Hf O Hf O Hf Hf O O Hf O Hf O Hf O Hf Hf O Cs Cs O O Cs Cs", "tags": "000101000001100001110101011000110100001110110110101011000011010011101011212221211122111211212222122122212211221122212211112211121211211221221111111111", "positions_angstrom": [[4.517, 4.554, 6.452], [3.075, 4.313, 7.145], [4.161, 9.939, 6.469], [6.432, 9.827, 12.607], [8.043, 7.101, 6.534], [4.149, 1.005, 10.5], [4.951, 3.144, 5.795], [3.866, 0.668, 8.95], [1.1, 3.578, 8.812], [8.564, 9.489, 8.9], [5.426, 1.963, 6.812], [10.245, 9.976, 10.924], [9.79, 3.318, 13.44], [9.339, 2.092, 8.54], [1.422, 2.11, 6.704], [8.844, 5.83, 5.938], [1.598, 0.598, 7.285], [6.518, 8.348, 13.358], [3.701, 0.003, 11.73], [7.632, 10.016, 11.479], [9.036, 8.365, 6.596], [3.934, 4.632, 11.228], [6.899, 2.22, 7.378], [0.636, 8.343, 14.399], [2.257, 0.732, 8.764], [4.96, 5.862, 11.286], [8.8, 9.303, 10.545], [7.51, 6.721, 8.032], [4.508, 1.939, 8.166], [8.569, 0.456, 6.643], [10.102, 5.466, 11.928], [10.044, 7.038, 12.014], [5.689, 4.797, 7.559], [3.093, 5.498, 16.187], [2.621, 10.382, 6.25], [6.006, 6.187, 8.331], [9.541, 4.578, 6.654], [8.461, 1.982, 7.159], [4.342, 7.253, 11.879], [5.771, 5.994, 9.904], [8.859, 7.748, 11.105], [9.264, 9.726, 7.433], [3.127, 4.0, 12.552], [3.088, 6.266, 14.793], [1.624, 3.633, 7.259], [2.437, 9.733, 11.09], [1.026, 9.284, 11.672], [5.227, 0.574, 5.997], [6.04, 5.781, 12.581], [0.638, 4.596, 6.394], [1.619, 3.575, 12.078], [5.017, 7.252, 7.61], [0.918, 7.681, 11.439], [5.367, 7.2, 13.185], [9.304, 4.631, 8.287], [4.519, 5.859, 5.461], [5.155, 7.275, 5.984], [0.322, 10.137, 7.478], [6.242, 0.543, 13.666], [5.071, 9.654, 11.773], [6.736, 7.377, 5.6], [9.953, 7.456, 13.616], [4.384, 8.617, 5.562], [4.37, 9.854, 8.108], [0.926, 9.525, 13.284], [9.806, 3.316, 10.745], [10.494, 3.874, 12.161], [8.979, 3.137, 6.137], [1.933, 7.406, 14.662], [10.008, 3.449, 9.172], [3.301, 0.483, 13.194], [2.881, 5.242, 13.566], [3.716, 2.936, 22.019], [2.112, 6.726, 19.415], [8.959, 1.525, 21.534], [3.718, 1.563, 23.493], [1.969, 4.053, 21.717], [4.09, 10.402, 15.975], [0.217, 2.939, 22.014], [7.2, 2.779, 19.956], [4.466, 1.353, 14.573], [1.88, 3.106, 17.873], [5.464, 1.525, 21.533], [3.714, 6.823, 23.464], [9.682, 10.483, 18.392], [0.238, 8.003, 19.801], [1.745, 0.043, 18.021], [1.971, 9.31, 21.705], [5.46, 6.811, 19.214], [5.737, 5.282, 17.511], [7.216, 4.384, 23.538], [5.136, 8.146, 17.774], [3.713, 4.381, 23.539], [0.22, 8.193, 21.985], [5.464, 5.531, 23.103], [8.965, 4.05, 21.722], [3.972, 2.784, 15.839], [3.722, 9.619, 23.523], [8.969, 0.269, 23.111], [0.241, 8.951, 17.826], [5.464, 4.051, 21.727], [0.218, 4.384, 23.532], [7.219, 8.19, 21.989], [3.985, 4.119, 17.354], [0.216, 6.823, 23.457], [5.462, 6.778, 21.511], [3.612, 5.477, 18.998], [8.873, 6.721, 19.329], [5.474, 9.308, 21.708], [1.969, 6.783, 21.507], [2.083, 7.927, 17.76], [8.851, 2.636, 17.94], [7.214, 1.565, 23.495], [0.221, 9.621, 23.523], [0.218, 1.564, 23.484], [8.694, 1.24, 19.419], [3.72, 8.191, 21.987], [7.214, 6.824, 23.466], [7.202, 4.073, 18.321], [3.95, 0.266, 19.078], [8.944, 5.102, 17.848], [6.997, 0.311, 19.096], [8.96, 6.78, 21.508], [7.223, 9.62, 23.528], [7.219, 7.902, 19.835], [3.721, 7.93, 19.926], [3.712, 2.697, 19.888], [1.968, 5.531, 23.096], [9.168, 7.74, 17.691], [7.214, 2.937, 22.02], [0.224, 2.458, 19.847], [5.474, 1.505, 19.444], [8.966, 5.531, 23.098], [7.141, 5.476, 19.667], [5.605, 2.768, 17.904], [5.471, 0.269, 23.112], [1.972, 1.527, 21.532], [0.034, 3.828, 18.365], [8.969, 9.308, 21.706], [1.972, 0.269, 23.109], [4.557, 7.017, 14.56], [2.153, 1.557, 19.291], [3.596, 9.396, 17.629], [0.463, 5.421, 19.402], [7.284, 9.478, 16.374], [6.72, 2.713, 11.128], [0.17, 9.046, 15.749], [4.112, 2.895, 13.141], [8.189, 5.312, 14.821], [0.809, 1.539, 15.141]]}, "structure_after_r2SCAN": {"cell_angstrom": [10.5, 10.5, 29.0], "elements": "Si O Si Si Si O O Si O O Si O O O O O Si O Si O O O O Si O Si Si O O O O Si O O O Si Si Si O O O Si Si Si Si O Si O O O O O O Si O O Si O O O O O O O O O Si O O Si O O Hf Hf O O O O Hf O Hf O O O O O O O Hf O O O O Hf Hf O O O Hf Hf O O Hf Hf O O O Hf O O O O O O O Hf Hf O Hf O O O O O O O O Hf O Hf O Hf Hf O O Hf O Hf O Hf O Hf Hf O Cs Cs O O Cs Cs", "tags": "000101000001100001110101011000110100001110110110101011000011010011101011212221211122111211212222122122212211221122212211112211121211211221221111111111", "positions_angstrom": [[4.517, 4.554, 6.452], [3.075, 4.313, 7.145], [4.161, 9.939, 6.469], [6.686, 9.712, 12.445], [8.043, 7.101, 6.534], [4.225, 0.95, 10.481], [4.951, 3.144, 5.795], [3.866, 0.668, 8.95], [1.1, 3.578, 8.812], [8.564, 9.489, 8.9], [5.426, 1.963, 6.812], [10.576, 9.735, 10.661], [9.856, 3.213, 13.419], [9.339, 2.092, 8.54], [1.422, 2.11, 6.704], [8.844, 5.83, 5.938], [1.598, 0.598, 7.285], [6.559, 8.288, 13.294], [4.019, -0.278, 11.549], [8.044, 9.875, 11.544], [9.036, 8.365, 6.596], [3.975, 4.574, 11.17], [6.899, 2.22, 7.378], [0.897, 8.248, 14.129], [2.257, 0.732, 8.764], [4.957, 5.833, 11.277], [9.046, 9.184, 10.455], [7.51, 6.721, 8.032], [4.508, 1.939, 8.166], [8.569, 0.456, 6.643], [10.158, 5.367, 11.926], [10.216, 6.932, 11.828], [5.689, 4.797, 7.559], [3.224, 5.304, 16.18], [2.621, 10.382, 6.25], [6.006, 6.187, 8.331], [9.541, 4.578, 6.654], [8.461, 1.982, 7.159], [4.344, 7.224, 11.898], [5.768, 6.013, 9.9], [9.061, 7.594, 10.868], [9.264, 9.726, 7.433], [3.187, 3.832, 12.449], [3.192, 6.056, 14.777], [1.624, 3.633, 7.259], [2.813, 9.414, 10.804], [1.373, 9.014, 11.37], [5.227, 0.574, 5.997], [6.052, 5.734, 12.545], [0.638, 4.596, 6.394], [1.648, 3.505, 11.993], [5.017, 7.252, 7.61], [1.134, 7.414, 11.191], [5.397, 7.146, 13.183], [9.304, 4.631, 8.287], [4.519, 5.859, 5.461], [5.155, 7.275, 5.984], [0.322, 10.137, 7.478], [6.511, 0.493, 13.418], [5.495, 9.559, 11.366], [6.736, 7.377, 5.6], [10.104, 7.519, 13.366], [4.384, 8.617, 5.562], [4.37, 9.854, 8.108], [1.36, 9.304, 12.963], [9.801, 3.261, 10.732], [10.534, 3.78, 12.136], [8.979, 3.137, 6.137], [1.964, 7.095, 14.506], [10.008, 3.449, 9.172], [3.72, 0.019, 13.071], [3.076, 4.982, 13.576], [4.252, 2.922, 21.524], [2.633, 6.614, 18.936], [9.495, 1.512, 21.039], [4.254, 1.55, 22.998], [2.504, 4.04, 21.222], [4.595, 10.318, 15.802], [0.753, 2.926, 21.52], [7.724, 2.737, 19.473], [4.774, 1.184, 14.375], [2.36, 2.927, 17.416], [6.0, 1.512, 21.038], [4.249, 6.81, 22.969], [10.252, 10.439, 18.011], [0.769, 7.933, 19.336], [2.287, -0.079, 17.658], [2.507, 9.297, 21.21], [6.005, 6.705, 18.763], [6.173, 5.152, 17.129], [7.752, 4.371, 23.043], [5.738, 8.024, 17.314], [4.248, 4.368, 23.044], [0.755, 8.18, 21.49], [6.0, 5.518, 22.608], [9.5, 4.037, 21.228], [4.43, 2.73, 15.547], [4.258, 9.606, 23.028], [9.505, 0.256, 22.616], [0.767, 8.89, 17.436], [6.0, 4.038, 21.232], [0.754, 4.371, 23.037], [7.755, 8.177, 21.494], [4.455, 3.902, 17.172], [0.751, 6.81, 22.962], [5.998, 6.765, 21.016], [4.199, 5.426, 18.746], [9.393, 6.656, 18.856], [6.009, 9.295, 21.213], [2.504, 6.77, 21.012], [2.596, 7.836, 17.298], [9.384, 2.566, 17.447], [7.749, 1.552, 23.0], [0.756, 9.608, 23.028], [0.754, 1.551, 22.989], [9.246, 1.219, 18.962], [4.256, 8.178, 21.492], [7.749, 6.811, 22.971], [7.73, 3.994, 17.846], [4.458, 0.201, 18.797], [9.456, 5.041, 17.383], [7.564, 0.242, 18.665], [9.496, 6.767, 21.013], [7.759, 9.607, 23.034], [7.764, 7.846, 19.362], [4.214, 7.964, 19.39], [4.26, 2.724, 19.244], [2.504, 5.518, 22.601], [9.687, 7.68, 17.229], [7.749, 2.924, 21.525], [0.733, 2.442, 19.374], [6.035, 1.403, 18.966], [9.502, 5.518, 22.603], [7.678, 5.406, 19.196], [6.208, 2.617, 17.396], [6.007, 0.256, 22.617], [2.508, 1.514, 21.037], [0.565, 3.763, 17.852], [9.504, 9.295, 21.211], [2.507, 0.256, 22.614], [4.6, 6.923, 14.549], [2.667, 1.46, 18.847], [4.145, 9.217, 17.437], [1.0, 5.337, 18.915], [7.849, 9.539, 16.01], [6.751, 2.655, 11.054], [0.536, 9.13, 15.393], [4.075, 2.591, 12.888], [8.332, 5.454, 14.629], [1.181, 1.45, 14.766]]}, "run_times": ["melt and quench of 2 cells with the learned potential PET-MAD, 64 runs (150 atoms): 2,106 to 4,467 s each on 4 vCPUs (AMD EPYC, Intel Xeon).", "r²SCAN relaxation, 127 runs (150 atoms): 109 to 1,030 s each on 16 vCPUs (AMD EPYC, Intel Xeon).", "HSE06 single point, 4 runs (150 atoms): 405 to 669 s each on 16 vCPUs (AMD EPYC, Intel Xeon)."]}